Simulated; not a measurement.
{"formula": "RbCoTeO6", "space_group": "P312", "property": "electric field gradients and quadrupole couplings", "method": {"name": "r²SCAN+U (U = 2.3 eV on Co)", "program": "dft", "known_error": "In our tests on 74 crystals, none a known magnet or with a U, 83 quadrupole couplings lay typically 10% from the measured ones, but small ones can be far off, and in four salts with nearly degenerate d orbitals Fe's Mössbauer splittings were mostly 1.6 to 3 times too large."}, "notes": ["The gradients are for atoms at rest. Vzz is the tensor's principal value of largest size. A coupling is the size of eQVzz/h, for the isotope's tabulated quadrupole moment Q (Stone, IAEA, INDC(NDS)-0833, 2021).", "Spin–orbit coupling is left out, which can move the gradients at and beside Te. In our tests it moved some heavy elements' by next to nothing, and Bi's in Bi₂Se₃ by over half.", "The gradients are those of the magnetic state, whose order, uneven filling of the orbitals or slight distortion can give a site a gradient or an asymmetry that the structure's symmetry forbids. Where it makes a site's atoms differ, the largest is given. An NQR line leaves out the hyperfine field of that order, which would split it.", "The remaining notes are on the crystal's structure and ground state.", "In our tests on oxides, the gap in r²SCAN with a U missed measured ones by 0.5 eV on average, and was about as often too wide as too narrow.", "r²SCAN+U can choose the wrong magnetic order, or give one to a crystal that really has none."], "caution": "Some of these results are doubtful; see the notes after them.", "values": {"sites": {"Rb": {"Vzz_1e21_V_per_m2": -6.53, "asymmetry": 0.0, "isotope": "87Rb", "quadrupole_coupling_size_MHz": 21.1, "highest_NQR_line_MHz": 10.5}, "Co": {"Vzz_1e21_V_per_m2": -15.8, "asymmetry": 0.0, "Vzz_axis": "along c", "isotope": "59Co", "quadrupole_coupling_size_MHz": 160, "highest_NQR_line_MHz": 34.3}, "Te": {"Vzz_1e21_V_per_m2": 3.54, "asymmetry": 0.0}, "O": {"Vzz_1e21_V_per_m2": -10.5, "asymmetry": 0.9, "isotope": "17O", "quadrupole_coupling_size_MHz": 6.5, "highest_NQR_line_MHz": 1.75}}}, "structure": {"cell": {"a": 5.035, "c": 6.378}, "sites": [["Rb", "1a", 0, 0, 0], ["Co", "1d", "1/3", "2/3", 0.5], ["Te", "1f", "2/3", "1/3", 0.5], ["O", "6l", 0.0113, 0.3947, 0.3312]], "relaxed_in": "r²SCAN+U (U = 2.3 eV on Co)", "starting_structure": "a calculated one from the Alexandria database"}, "ground_state": {"method": "r²SCAN+U", "program": "dft", "energy_above_hull_meV_per_atom": 104, "magnetic_order": "ferromagnetic", "kind_of_order_is_decided_in_this_method": false}, "notes_on_the_results": {"notes": ["By Löwdin's projections, Co's d orbitals hold 6.96 electrons, and dxy + dx²−y² − (dxz + dyz)/2 − dz² is −0.44, with z along the axis of Vzz. These counts move charge from anions to cations, so they compare only between sites with like neighbours, and to about 0.03 electron. A positive imbalance makes Vzz more positive, but uneven p orbitals, which aren't counted, often outweigh it.", "Where the asymmetry is near 1, Vzz's sign and axis say little.", "The remaining notes are on the crystal's structure and ground state.", "The magnetic order is undecided, since the lowest states are too close to rank with confidence.", "The gap depends on the order: in r²SCAN+U and on the same k-points, another state, with opposed spins and no net moment, has a gap that is 0.06 eV wider.", "The electrons with a U may settle in several states, and this is the lowest that a search found in this cell."]}, "run_times": {"this_property": ["r²SCAN+U single point with electric field gradients (9 atoms, 294 k-points, spin-polarised): 64 s on 4 vCPUs (Intel Xeon).", "r²SCAN+U single point (9 atoms, 294 k-points, spin-polarised): 51 s on 4 vCPUs (Intel Xeon).", "Together these used 7.7 vCPU-minutes."]}}